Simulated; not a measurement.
{"formula": "Lu0.5Bi1.5Sn2O7", "space_group": "Fd-3m", "property": "random alloy", "of": {"alloy": "(Lu1-xBix)2Sn2O7", "x": 0.75}, "method": {"name": "r²SCAN on a special quasirandom cell of 110 atoms, at 0 K and without the entropy of mixing; the gap is HSE06's without spin–orbit coupling, self-consistent on one k-point, plus what a dense mesh adds in the end members, and with degenerate band edges averaged", "program": "The DFT code, and icet 4.0 for the arrangement", "known_error": "We have no test on such alloys, and in our tests on seven alloys with a gap and no moments, whose interaction parameters were between 0 and 0.25 eV, those lay 0.03 eV from measured or fitted values on average, usually above."}, "notes": ["In our tests two codes' mixing energies differed by up to 1.3 meV per atom, which here would be 0.04 eV in the interaction parameter.", "The distances are means over each shared site's 8 nearest atoms in the structure that is given, and leave out any bond that the cell has formed since."], "caution": "Some of these results are doubtful; see the notes after them.", "values": {"band_gap_eV": null, "end_members_gaps_in_this_structure_eV": {"Lu2Sn2O7": 4.42, "Bi2Sn2O7": 3.83}, "mixing_energy_meV_per_atom": -12.1, "interaction_parameter_eV_per_shared_site": -0.356, "formation_energy_eV_per_atom": -1.919, "density_g_per_cm3": 8.33, "volume_Å3_per_atom": 13.6, "volume_above_vegards_law_percent": 2.1, "mean_lengths_of_the_given_structures_bonds_Å": {"Lu–O": 2.46, "Bi–O": 2.58}}, "structure": {"origin_choice": 2, "cell": {"a": 10.618}, "sites": [[{"Lu": 0.25, "Bi": 0.75}, "16c", 0, 0, 0], ["Sn", "16d", 0.5, 0.5, 0.5], ["O", "8a", 0.125, 0.125, 0.125], ["O", "48f", 0.4209, 0.125, 0.125]], "relaxed_in": "r²SCAN", "starting_structure": "one between the relaxed Lu2Sn2O7 and Bi2Sn2O7, both begun in the structure of Lu2Sn2O7, which is a calculated one from the Materials Project"}, "ground_state": {"method": "r²SCAN", "program": "dft", "energy_above_hull_meV_per_atom": 5}, "notes_on_the_results": {"notes": ["The cell didn't keep the structure that is given, since the atoms of one kind of site moved 0.31 Å together, so its values are those of a distorted form.", "Its gap in HSE06 has no value. Taken as they stand, this cell's levels give 4.29 eV, but that is 0.3 eV above the line between the end members' gaps, which may come from a distortion that they weren't free to make, or from so small a cell's lack of the clusters that would narrow it.", "By a learned potential, Bi2Sn2O7 would distort in this structure and gain 19 meV per atom. Its energy and volume leave that out, while the alloy's cell was free to distort, so the mixing energy may be too low, and the departure from Vegard's law may be the distortion's.", "Among measured and predicted phases the hull is of Bi2Sn2O7 (Cc) and Lu2Sn2O7 (Fd-3m), and lies 17 meV per atom below the end members in this structure, from which the mixing energy is taken.", "The structure is the supercell's average, in Lu2Sn2O7's symmetry, and the atoms lie up to 0.38 Å from its sites. A learned potential took the relaxation's first steps, and DFT finished it.", "The formation energy is relative to rhombohedral Bi, hcp Lu (ferromagnetic in r²SCAN, unlike the real metal; the moments lower that metal by about 25 meV per Lu atom), grey Sn and O₂ molecules."]}, "run_times": {"this_property": ["r²SCAN single point, 3 runs (22 atoms): from 4 s (3×3×3 k-mesh) to 10 s (4×4×4 k-mesh, spin-polarised) on 4 vCPUs (AMD EPYC), summing to 20 s.", "r²SCAN relaxation (22 atoms, 4×4×4 k-mesh, 4 steps): 8 s on 4 vCPUs (AMD EPYC).", "r²SCAN single point with band energies, 2 runs (22 atoms, 4×4×4 k-mesh): 5 s (bands at 2 k-points) and 8 s (bands at 20 k-points) on 4 vCPUs (AMD EPYC).", "r²SCAN+SOC single point with band energies (22 atoms, 3×3×3 k-mesh, bands at 6 k-points): 6 s on 16 vCPUs (AMD EPYC).", "The learned potential PET-MAD, first guess at the structure, which DFT may not use (22 atoms): 17 s on 4 vCPUs (AMD EPYC).", "r²SCAN single point, 5 runs (22 atoms): from 10 s (3×3×3 k-mesh, spin-polarised) to 18 s (40 k-points) on 4 vCPUs (AMD EPYC), summing to 70 s.", "r²SCAN relaxation, 3 runs (22 atoms, 3×3×3 k-mesh): from 8 s (2 steps) to 13 s (6 steps) on 4 vCPUs (AMD EPYC), summing to 33 s.", "r²SCAN relaxation (110 atoms, 2×2×2 k-mesh, 6 steps): 1.7 min on 16 vCPUs (AMD EPYC).", "r²SCAN single point with band energies, 5 runs (22 atoms): from 8 s (3×3×3 k-mesh, bands at 6 k-points) to 14 s (3×3×3 k-mesh, bands at 21 k-points) on 4 vCPUs (AMD EPYC), summing to 50 s.", "r²SCAN single point with band energies (110 atoms, 1 k-point, bands at 20 k-points): 1.8 min on 16 vCPUs (AMD EPYC).", "The learned potential PET-MAD, relaxations of the shaken end members, with the choice of their supercell (110 atoms): 2.7 min on 4 vCPUs (AMD EPYC).", "HSE06 single point with band energies, 4 runs (22 atoms, bands at 4 k-points): from 15 s (16 k-points) to 33 s (5 k-points) on 16 vCPUs (AMD EPYC), summing to 1.8 min.", "icet and the learned potential PET-MAD, search for a special quasirandom structure, and its relaxation to start DFT from (110 atoms): 92 s on 4 vCPUs (Intel Xeon).", "r²SCAN+SOC single point with band energies, 2 runs (22 atoms, 5 k-points, bands at 4 k-points): 23 to 24 s each on 4 vCPUs (AMD EPYC).", "r²SCAN+SOC single point with band energies (110 atoms, 1 k-point, bands at 2 k-points): 85 s on 16 vCPUs (AMD EPYC).", "HSE06 single point with unfolded bands (110 atoms, 1 k-point, bands at 4 k-points): 46 min on 16 vCPUs (AMD EPYC).", "Together these used 15 vCPU-hours.", "Of these, the runs added for a random alloy's supercell (methods run: r²SCAN, a learned potential, HSE06, r²SCAN+SOC) used 15 vCPU-hours.", "A calculation may also rest on runs that weren't added for it.", "Its runs, timed or not, include those on its pure end members."]}}